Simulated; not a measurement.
{"formula": "Nb2C", "space_group": "P-31m", "property": "Bader charges", "method": {"name": "r²SCAN, with Bader's analysis of the density", "program": "our DFT code", "known_error": "In our tests on over 100 crystals, our DFT code's and VASP's mean charges of an element differed by 0.01 e in the median, and by about 0.3 e at most, in perchlorates, where our DFT code's match a calculation with all the electrons."}, "notes": ["Sites are numbered by element in the order of the structure's list, and are given only where an element's atoms differ by 0.05 e or more.", "A Bader charge is not an oxidation state: in a salt it's usually smaller, and in an alloy it also counts how the atoms share the space.", "Our own script averages the atoms' charges, and gives any maximum of the density on a bond between two like atoms of a non-metal or metalloid to those atoms.", "Electrons between the atoms, as in an electride, count as an atom's unless the density has a maximum there."], "caution": "The crystal's structure or ground state is in some doubt; see the notes after the results.", "structure": {"cell": {"a": 5.431, "c": 4.948}, "sites": [["Nb", "6k", 0.3376, 0, 0.2491], ["C", "1a", 0, 0, 0], ["C", "2d", "1/3", "2/3", 0.5]], "relaxed_in": "r²SCAN", "starting_structure": "a calculated one from the Materials Cloud three-dimensional crystals database, as copied in the data set Massive Atomic Diversity"}, "values": {"mean_charges_e": {"Nb": 0.99, "C": -1.98}, "charges_of_unlike_sites_e": {"C1": -2.02, "C2": -1.96}, "mean_basin_volumes_Å3": {"Nb": 15.3, "C": 11.6}}, "ground_state": {"method": "r²SCAN", "program": "our DFT code", "energy_above_hull_meV_per_atom": 21, "magnetic_order": "none"}, "notes_on_the_results": {"notes": ["The remaining notes are on the crystal's structure and ground state.", "The crystal lies 21 meV per atom above another structure of this formula, one from the Materials Project in space group Pnma."]}, "run_times": {"this_property": ["Our DFT code, r²SCAN single point with Bader charges (9 atoms, 810 k-points): 14 s on 4 vCPUs (AMD EPYC)."]}}